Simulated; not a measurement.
{"formula": "MoPt12Ga3", "space_group": "P4/mmm", "property": "orbital make-up of the electronic states", "method": {"name": "r²SCAN, with Löwdin's projections of the states", "program": "our DFT code", "known_error": "In our tests on 61 crystals, our DFT code and VASP agreed within 0.05 eV on a centre and 1 point on a share nine times in ten, but another choice of orbitals often changes a share by 10 to 60% of itself, and typically moves a centre by 0.1 eV, or by 0.3 for an early metal's d and 0.7 for a metal's p."}, "notes": ["Our DFT code projects the states on free atoms' orbitals, made orthogonal by Löwdin's method, and our own script averages over energy, so counts and shares are approximate.", "A shell's centre is the mean energy of the middle 80% of its filled states, over all its element's atoms, and its marks are the means around their 10% and 90% points. Its count includes its share of the bonds, so a formally empty shell has one too.", "Energies are from the Fermi level, and states are counted down to −12 eV, or −17 for Mo 4d, Ga 4s and Ga 4p. A shell may have gaps between its marks, so its centre is a mean and needn't be a level. Weight in a distant band can pull a mark far out, and the centre too.", "Densities of states are of both spins, and are converged to about 5%, except beside narrow peaks and in dips. Those at the Fermi level are averaged over about 0.1 eV, so beside a steep edge they take in its tail.", "The rest of the states lies in shells that aren't named, such as most elements' outer s, or in no orbital, as between the atoms. Most metals' empty p shells aren't projected on, so their neighbours' counts and shares take in part of that weight.", "These states are calculated without spin–orbit coupling, which would split Pt 5d.", "The remaining notes are on the crystal's structure and ground state.", "r²SCAN can give a metal moments that are too large, or that the real one lacks, and can choose the wrong order."], "caution": "The crystal's structure or ground state is in some doubt; see the notes after the results.", "structure": {"cell": {"a": 3.921, "c": 15.661}, "sites": [["Mo", "1a", 0, 0, 0], ["Pt", "1c", 0.5, 0.5, 0], ["Pt", "1d", 0.5, 0.5, 0.5], ["Pt", "2h", 0.5, 0.5, 0.2486], ["Pt", "4i", 0, 0.5, 0.1229], ["Pt", "4i", 0, 0.5, 0.3755], ["Ga", "1b", 0, 0, 0.5], ["Ga", "2g", 0, 0, 0.2584]], "relaxed_in": "r²SCAN", "starting_structure": "a calculated one from the Alexandria database"}, "values": {"filled_shells": {"Mo 4d": {"electrons_per_atom": 5.0, "centre_eV": -3.69, "lower_mark_eV": -6.8, "upper_mark_eV": -0.6}, "Pt 5d": {"electrons_per_atom": 8.9, "centre_eV": -3.67, "lower_mark_eV": -6.3, "upper_mark_eV": -1.2}, "Ga 4s": {"electrons_per_atom": 1.3, "centre_eV": -7.05, "lower_mark_eV": -9.9, "upper_mark_eV": -1.0}, "Ga 4p": {"electrons_per_atom": 2.1, "centre_eV": -5.04, "lower_mark_eV": -8.0, "upper_mark_eV": -1.8}}, "states_at_the_fermi_level_per_eV_per_atom": 0.53, "mean_states_per_eV_per_atom_in_ranges_from_the_fermi_level": {"−1.5 to 0 eV": 0.74, "−0.3 to 0 eV": 0.62, "0 to 0.3 eV": 0.44, "0 to 1.5 eV": 0.51}, "shares_at_the_fermi_level_percent": {"Pt 5d": 83, "Mo 4d": 11, "Ga 4p": 3, "Ga 4s": 1, "the rest": 3}, "states_at_the_fermi_level_per_eV_per_atom_of_its_element": {"Mo 4d": 0.89, "Pt 5d": 0.58, "Ga 4s": 0.026, "Ga 4p": 0.071}}, "ground_state": {"method": "r²SCAN", "program": "our DFT code", "energy_above_hull_meV_per_atom": 17, "magnetic_order": "ferromagnetic", "kind_of_order_is_decided_in_this_method": false}, "notes_on_the_results": {"notes": ["Within 1.5 eV of the Fermi level the density of states, per eV and atom and averaged over about 0.1 eV, is highest (1.13) at −1.40 eV. Within 1.5 eV of the Fermi level it is lowest (0.33) at +1.40 eV.", "The remaining notes are on the crystal's structure and ground state.", "The magnetic order is undecided, since the lowest states are too close to rank with confidence."]}, "run_times": {"this_property": ["Our DFT code, r²SCAN single point with density of states (16 atoms, 243 k-points, 1,445-point k-mesh for the density of states, spin-polarised): 1.8 min on 16 vCPUs (Intel Xeon)."]}}